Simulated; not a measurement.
{"formula": "Cs2PbO2", "space_group": "P-1", "property": "lattice thermal conductivity", "of": {"temperature_K": 300}, "method": {"name": "the phonons' Boltzmann equation with three-phonon, four-phonon and isotope scattering, and wave-like tunnelling between branches, on forces from r²SCAN+rVV10", "program": "The DFT code, phono3py 4.13 and FourPhonon 1.3, with our own scripts for the force constants", "known_error": "In our test of r²SCAN near 300 K on 7 crystals with such strongly damped phonons, it was typically a factor of 1.4 from the measured value, and mostly too low."}, "notes": ["The crystal is taken as perfectly ordered, and any mixing of its elements on one kind of site, as in a solid solution, would usually lower the conductivity, and greatly if their masses differ widely.", "The conductivity is a mean over directions, for the perfect lattice as it is at 0 K, whether or not that survives to this temperature.", "The force constants were fitted to the forces in 142 randomly displaced supercells, with Born charges found by perturbation theory with r²SCAN.", "The strongest bonds set the cubic forces' share, which says little of a loosely held atom.", "The carriers' medians are weighted by the heat that each mode carries, and that of the free path needn't be the product of the other two. These medians follow whichever modes still carry the heat, so more scattering can raise them.", "Branches are counted from the lowest at each wavevector.", "The phonons' mesh has 315 wavevectors, and a listed mode's share of the heat is that of all its equivalent wavevectors together. The modes nearest Γ also stand for the longer waves that the mesh misses, so their shares, and those of the lowest frequencies, depend on the mesh.", "Tunnelling between branches is in the conductivity, and is left out of the shares of the heat and of the medians.", "An element's sites are numbered in the order in which the structure lists them.", "Wavevectors q are in the reciprocal axes of the conventional cell.", "The vibrations are calculated without spin–orbit coupling, which can shift them with such heavy atoms.", "The remaining notes are on the crystal's structure and ground state.", "The gap in r²SCAN+rVV10 is typically 20 to 30% too narrow, by our tests."], "caution": "Some of these results are doubtful; see the notes after them.", "structure": {"cell": {"a": 7.798, "b": 8.022, "c": 10.778, "alpha": 77.19, "beta": 70.15, "gamma": 60.8}, "sites": [["Cs", "2i", -0.0023, 0.2501, 0.497], ["Cs", "2i", 0.012, 0.0545, 0.1774], ["Cs", "2i", 0.4643, 0.9278, 0.8616], ["Cs", "2i", 0.4947, 0.4424, 0.8132], ["Pb", "2i", 0.0349, 0.5575, 0.1259], ["Pb", "2i", 0.4918, 0.2001, 0.5293], ["O", "2i", 0.1919, 0.3161, 0.9904], ["O", "2i", 0.2074, 0.7086, 0.0264], ["O", "2i", 0.2921, 0.9135, 0.3591], ["O", "2i", 0.3344, 0.015, 0.6222]], "relaxed_in": "r²SCAN+rVV10", "starting_structure": "a calculated one from the Materials Project"}, "values": {"conductivity_W_per_m_K": 0.67, "conductivity_by_axis_W_per_m_K": {"a": 0.89, "b": 0.66, "c": 0.62}, "principal_conductivities_W_per_m_K": [0.52, 0.58, 0.9], "isotopically_pure_conductivity_W_per_m_K": 0.67, "conductivity_in_100_nm_grains_W_per_m_K": 0.57, "conductivity_by_axis_within_one_100_nm_grain_W_per_m_K": {"a": 0.78, "b": 0.57, "c": 0.53}, "frequency_below_which_heat_is_carried_in_100_nm_grains_cm-1": {"50%": 25, "90%": 289}, "percent_of_heat_by_the_lowest_three_branches_in_100_nm_grains": 60, "lattice_thermal_diffusivity_mm2_per_s": 0.48, "isochoric_heat_capacity_MJ_per_m3_K": 1.38, "heat_carriers": {"median_free_path_nm": 13, "median_speed_km_per_s": 1.3, "median_lifetime_ps": 10, "percent_of_heat_capacity_that_carries_half_the_heat": 1.0}, "frequency_below_which_heat_is_carried_cm-1": {"50%": 21, "90%": 223}, "percent_of_heat_by_frequency_cm-1": {"0 to 50": 79, "50 to 100": 9, "100 to 150": 0, "150 to 200": 1, "200 to 250": 1, "250 to 300": 2, "300 to 350": 1, "350 to 400": 2, "over 400": 5}, "percent_of_heat_by_branch": {"1": 24, "2": 23, "3": 19, "4": 3, "5": 3, "6": 2, "7 to 60": 25}, "modes_that_carry_the_most_heat": [{"branch": 3, "at": "q = (1/9, −2/63, 0)", "equivalent_wavevectors": 2, "frequency_cm-1": 16, "speed_km_per_s": 2.4, "lifetime_ps": 27, "percent_of_heat": 2.6}, {"branch": 3, "at": "q = (0, 0, 1/5)", "equivalent_wavevectors": 2, "frequency_cm-1": 16, "speed_km_per_s": 2.4, "lifetime_ps": 23, "percent_of_heat": 2.3}, {"branch": 3, "at": "q = (1/9, 1/9, 1/5)", "equivalent_wavevectors": 2, "frequency_cm-1": 18, "speed_km_per_s": 2.5, "lifetime_ps": 19, "percent_of_heat": 2.0}, {"branch": 3, "at": "q = (1/9, 1/9, 0)", "equivalent_wavevectors": 2, "frequency_cm-1": 15, "speed_km_per_s": 2.5, "lifetime_ps": 21, "percent_of_heat": 1.9}, {"branch": 1, "at": "q = (1/9, 1/9, 0)", "equivalent_wavevectors": 2, "frequency_cm-1": 8, "speed_km_per_s": 1.4, "lifetime_ps": 69, "percent_of_heat": 1.9}, {"branch": 1, "at": "q = (0, 0, 1/5)", "equivalent_wavevectors": 2, "frequency_cm-1": 7, "speed_km_per_s": 1.3, "lifetime_ps": 55, "percent_of_heat": 1.6}, {"branch": 2, "at": "q = (1/9, 1/9, 0)", "equivalent_wavevectors": 2, "frequency_cm-1": 8, "speed_km_per_s": 1.4, "lifetime_ps": 50, "percent_of_heat": 1.5}, {"branch": 3, "at": "q = (0, 1/7, 0)", "equivalent_wavevectors": 2, "frequency_cm-1": 15, "speed_km_per_s": 2.0, "lifetime_ps": 20, "percent_of_heat": 1.4}], "heat_capacity_weighted_anharmonic_linewidth_percent_of_frequency": 5.0, "cubic_forces_at_classical_thermal_displacements_percent_of_harmonic": 25, "four_phonon_percent_of_heat_carrying_phonons_scattering": 13, "tunnelling_percent_of_conductivity": 24}, "ground_state": {"method": "r²SCAN+rVV10", "program": "dft", "energy_above_hull_meV_per_atom": 0, "magnetic_order": "none"}, "notes_on_the_results": {"notes": ["The direction of the lowest principal value lies 38° from the normal to a and b.", "The conductivity would be 14% higher without four-phonon scattering, and unchanged in the relaxation-time approximation.", "Our own correction for the longest sound waves, which phono3py's mesh samples poorly, gives 11% of the conductivity.", "The grains' walls are taken to scatter every phonon. The conductivity in grains includes 0.16 W/(m K) of tunnelling, which was calculated again with the walls' scattering added to the modes' widths. The values by axis within one grain include tunnelling.", "Tunnelling isn't calculated again for the mean values without four-phonon scattering and with one isotope of each element, but is held at 0.16 W/(m K).", "By the fitted force constants, the lowest optical mode at Γ is 26 cm⁻¹, with 60% of its kinetic energy on Pb (46% on Pb2 and 14% on Pb1) and 33% on Cs (12% on Cs1); and the lowest mode of the waves that double the cell, at q = (0, 0, 1/2), is 16 cm⁻¹, with 59% of its kinetic energy on Cs (22% on Cs2 and 19% on Cs3) and 36% on Pb (35% on Pb1). Under 40 cm⁻¹ the fit can be off by tens of cm⁻¹, and can hide a weak instability. A mode can be low because its atoms are heavy, so these shares needn't show which atom is held most loosely.", "At 300 K its phonons are strongly damped. Heat then also shifts their frequencies, which is left out, and can change the value by a third or more.", "A separate calculation of its harmonic spectrum, by frozen waves, found no imaginary mode at its own wavevectors."]}, "run_times": {"this_property": ["Drawing of randomly displaced supercells: 2 s on 4 vCPUs (AMD EPYC).", "r²SCAN+rVV10 single point, 140 runs: from 9 s (60 atoms, 2 k-points) to 72 s (100 atoms, 6 k-points) on 16 vCPUs (Intel Xeon), summing to 61 min.", "r²SCAN+rVV10 single point, 6 runs (60 atoms, 1 k-point): 30 to 33 s each on 4 vCPUs (Intel Xeon), summing to 3.2 min.", "r²SCAN DFPT permittivity and Born charges with their ground state (20 atoms, 32 k-points, further k-points of its own for the field's response): 72 s on 16 vCPUs (Intel Xeon).", "phono3py and FourPhonon, phonon Boltzmann transport with three-phonon scattering and randomly sampled four-phonon processes, after a fit of force constants to given forces (20 atoms, 315 three-phonon q-points): 15 min on 16 vCPUs (AMD EPYC).", "Together these used 21 vCPU-hours."]}}